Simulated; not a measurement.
{"series": "CH2CCHC*, on the clean faces of conductors", "what_changes": "the face", "about": "These values are gathered from the members' own records, and the series may have further members that aren't given here. A pair of members is compared in the methods that have both. The methods disagree on it if two put it in opposite orders, each by more than any stated margin, and it's otherwise too close to tell if one is within that margin. Signs are counted likewise. A percentage is null where the mean size is within the margin. Agreement between methods doesn't show that they're right.", "quantities": [{"quantity": "the energy of 4 CH4(g) → CH2CCHC* + 6.5 H2(g), in eV", "methods_and_checks": ["Plane-wave PAW DFT. rev-vdW-DF2 made the structures and vibrations, from starts that learned potentials proposed, and r²SCAN+rVV10, optB88-vdW and RPBE are single points on those structures. optB88-vdW is close kin to rev-vdW-DF2, so their agreement shows little, and RPBE has no dispersion, so it binds large fragments too weakly. A star marks what is adsorbed. Each fragment is alone in its cell on a clean face, where a film that grows is crowded and rough. Energies are electronic, with no zero-point energy unless they say so. Against 9 binding energies of H, O and small molecules on Ru, Rh and Ir, derived from measurements, the mean absolute error was 0.33 eV (29% of the mean size) in rev-vdW-DF2, 0.49 (43%) in r²SCAN+rVV10, 0.33 (29%) in optB88-vdW and 0.29 (25%) in RPBE. In rev-vdW-DF2, all of them were too strong. RPBE's error is mostly that of NH₃ and two alkanes, which it binds too weakly or not at all. In rev-vdW-DF2, 7 differences between them of over 0.2 eV (0.61 on average) were 25% off, and 100% had the right sign. So rev-vdW-DF2 missed our pass mark (0.2 eV and 25%, with differences under 50% off and 85% right in sign). Trends between faces are barely tested. No measured case had a halogen, a precursor or a large ligand, or was on Mo or a compound."], "members": [{"member": "Co(0001)", "rev-vdW-DF2": 4.51, "r²SCAN+rVV10": 5.51, "optB88-vdW": 4.61, "RPBE": 6.15}, {"member": "CoSi(100)", "rev-vdW-DF2": 4.82, "r²SCAN+rVV10": 5.31, "optB88-vdW": 4.87, "RPBE": 6.14}, {"member": "CoSi₂(110)", "rev-vdW-DF2": 4.67, "r²SCAN+rVV10": 5.11, "optB88-vdW": 4.71, "RPBE": 6.01}, {"member": "HfSi(210)", "rev-vdW-DF2": 4.22, "r²SCAN+rVV10": 4.8, "optB88-vdW": 4.2, "RPBE": 5.62}, {"member": "Ir(100)", "rev-vdW-DF2": 3.49, "r²SCAN+rVV10": 3.78, "optB88-vdW": 3.64, "RPBE": 4.98}, {"member": "Ir(111)", "rev-vdW-DF2": 3.56, "r²SCAN+rVV10": 3.83, "optB88-vdW": 3.73, "RPBE": 5.06}, {"member": "IrAl(110)", "rev-vdW-DF2": 5.11, "r²SCAN+rVV10": 5.6, "optB88-vdW": 5.15, "RPBE": 6.49}, {"member": "Ni(111)", "rev-vdW-DF2": 4.58, "r²SCAN+rVV10": 5.18, "optB88-vdW": 4.65, "RPBE": 6.11}, {"member": "NiSi(010)", "rev-vdW-DF2": 4.19, "r²SCAN+rVV10": 4.55, "optB88-vdW": 4.21, "RPBE": 5.54}, {"member": "NiSi(111)", "rev-vdW-DF2": 4.54, "r²SCAN+rVV10": 4.91, "optB88-vdW": 4.57, "RPBE": 5.92}, {"member": "Ni₂Al₃(10-11)", "rev-vdW-DF2": 4.21, "r²SCAN+rVV10": 4.7, "optB88-vdW": 4.09, "RPBE": 5.28}, {"member": "PtSi(011)", "rev-vdW-DF2": 5.64, "r²SCAN+rVV10": 6.08, "optB88-vdW": 5.59, "RPBE": 6.58}, {"member": "Rh(100)", "rev-vdW-DF2": 3.67, "r²SCAN+rVV10": 3.95, "optB88-vdW": 3.86, "RPBE": 5.23}, {"member": "Rh(111)", "rev-vdW-DF2": 3.84, "r²SCAN+rVV10": 4.16, "optB88-vdW": 3.97, "RPBE": 5.35}, {"member": "Ru(0001)", "rev-vdW-DF2": 3.34, "r²SCAN+rVV10": 3.71, "optB88-vdW": 3.48, "RPBE": 4.84}, {"member": "Ru(10-11)", "rev-vdW-DF2": 2.97, "r²SCAN+rVV10": 3.34, "optB88-vdW": 3.14, "RPBE": 4.45}, {"member": "Ru(10-15)", "rev-vdW-DF2": 2.97, "r²SCAN+rVV10": 3.31, "optB88-vdW": 3.1, "RPBE": 4.43}, {"member": "RuAl(110)", "rev-vdW-DF2": 4.26, "r²SCAN+rVV10": 4.66, "optB88-vdW": 4.39, "RPBE": 5.57}, {"member": "ScSi(010)", "rev-vdW-DF2": 4.85, "r²SCAN+rVV10": 5.48, "optB88-vdW": 4.72, "RPBE": 6.0}, {"member": "θ-CuAl₂(001)", "note": "It moves an atom of the slab by 0.8 Å, so it doesn't simply lie on the face as that was cut.", "rev-vdW-DF2": 4.85, "r²SCAN+rVV10": 5.37, "optB88-vdW": 4.72, "RPBE": 5.97}, {"member": "θ-CuAl₂(101)", "rev-vdW-DF2": 5.53, "r²SCAN+rVV10": 6.03, "optB88-vdW": 5.44, "RPBE": 6.86}], "agreement": {"margin": 0.05, "all methods but RPBE": {"on_each_member's_sign": {"agree": 21, "disagree": 0}, "on_each_pair's_order": {"agree": 189, "disagree": 9, "too_close_to_tell": 12}}, "all methods": {"on_each_member's_sign": {"agree": 21, "disagree": 0}, "on_each_pair's_order": {"agree": 182, "disagree": 14, "too_close_to_tell": 14}}, "r²SCAN+rVV10 against rev-vdW-DF2": {"on_each_member's_sign": {"agree": 21, "disagree": 0}, "on_each_pair's_order": {"agree": 191, "disagree": 5, "too_close_to_tell": 14}, "mean_difference": 0.455, "mean_absolute_difference_as_percent_of_the_mean_size": 10.6, "mean_absolute_difference_in_changes_between_members_as_percent_of_their_mean_size": 19.1}, "optB88-vdW against rev-vdW-DF2": {"on_each_member's_sign": {"agree": 21, "disagree": 0}, "on_each_pair's_order": {"agree": 196, "disagree": 0, "too_close_to_tell": 14}, "mean_difference": 0.0486, "mean_absolute_difference_as_percent_of_the_mean_size": 2.3, "mean_absolute_difference_in_changes_between_members_as_percent_of_their_mean_size": 13.7}, "RPBE against rev-vdW-DF2": {"on_each_member's_sign": {"agree": 21, "disagree": 0}, "on_each_pair's_order": {"agree": 183, "disagree": 8, "too_close_to_tell": 19}, "mean_difference": 1.37, "mean_absolute_difference_as_percent_of_the_mean_size": 32.0, "mean_absolute_difference_in_changes_between_members_as_percent_of_their_mean_size": 22.3}}}]}